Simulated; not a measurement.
{"formula": "Hg2SiS4", "space_group": "I-42m", "property": "refractive index and optical absorption", "method": {"name": "r²SCAN+rVV10 by independent particles, moved to HSE06's gap, without excitons, local fields, phonons or spin–orbit coupling", "program": "dft", "known_error": "In our tests on 54 crystals with direct gaps over 1.2 eV, it missed the refractive index measured below the gap by 3% on average, while Abbe numbers were about a quarter too high, and absorption near the edge was often only half the measured."}, "notes": ["If p, d or f levels of Hg form a band edge, spin–orbit coupling mixes them, which can shrink the spread between polarisations.", "The onsets share the error of HSE06's gap. In our tests on 150 semiconductors to which it gave 1 to 4 eV, HSE06 missed the measured gap by 0.3 eV on average, and was up to about 1 eV too narrow in ionic ones.", "The remaining notes are on the crystal's structure and ground state.", "The gap in r²SCAN+rVV10 is typically 20 to 30% too narrow, by our tests."], "structure": {"cell": {"a": 5.848, "c": 9.899}, "sites": [["Hg", "4d", 0, 0.5, 0.25], ["Si", "2a", 0, 0, 0], ["S", "8i", 0.2278, 0.2278, 0.1008]], "relaxed_in": "r²SCAN+rVV10", "starting_structure": "a calculated one, made by putting other elements into a structure from the Materials Project or the Crystallography Open Database and relaxing it with the learned potential PET-OMat"}, "values": {"refractive_index_at_long_wavelengths": 2.49, "electronic_permittivity": 6.22, "refractive_index_at_589_nm": 2.71, "refractive_index_at_589_nm_by_polarisation": {"across c": 2.73, "along c": 2.68}, "birefringence_at_long_wavelengths": 0.029, "birefringence_at_589_nm": 0.046, "abbe_number": null, "onset_of_direct_absorption_at_1_per_μm_eV": 2.42, "onset_above_band_gap_eV": 0.19, "onset_of_direct_absorption_at_10_per_μm_eV": 3.16, "direct_absorption_at_589_nm_per_μm": 0, "efficiency_of_an_ideal_solar_cell_0.5_μm_thick_by_direct_absorption_percent": 12.4}, "ground_state": {"method": "r²SCAN+rVV10", "program": "dft", "energy_above_hull_meV_per_atom": 12, "magnetic_order": "none"}, "notes_on_the_results": {"notes": ["Every transition is moved up by 0.65 eV, which makes the least direct gap 2.39 eV, as in HSE06. The band gap in HSE06 is 2.22 eV, and without phonons nothing is absorbed between the two.", "The transition across r²SCAN+rVV10's least direct gap, at Γ, is allowed: its Kane energy 2|p|²/m is 5.45 eV, as a mean over polarisations (8.2 across c and 0.00 along c). That is summed over the 2 transitions within about 0.03 eV of the lowest.", "Some polarisation reaches 1 per μm at 2.40 eV, and at 2.81 eV all of them do, a spread of 0.41 eV. By axis, it is first reached at 2.40 eV across c and 2.81 eV along c.", "Up to 9 eV, the mean ε₂, smoothed by 0.1 eV, has peaks of 9.3 at 3.9 eV, 7.7 at 4.6 eV, 6.3 at 6.2 eV and 8.0 at 8.0 eV.", "The mean index rises by 0.2382 from 656 to 486 nm, for an Abbe number of 7.2, which doesn't count, since the crystal absorbs at or near those wavelengths.", "Sunlight (AM1.5G) offers 10.2 mA/cm² above the band gap of 2.22 eV, of which a film 500 nm thick on a mirror, with no reflection at its front, absorbs 7.1 by direct transitions. With only the radiative loss of a perfect absorber with that gap, a film's efficiency would be 12.4%."]}, "run_times": {"this_property": ["HSE06 single point with band energies (7 atoms, 75 k-points, bands at 3 k-points): 18 s on 16 vCPUs (Intel Xeon).", "r²SCAN+rVV10 single point with independent-particle optics (7 atoms, 5×5×5 k-mesh, 66 bands, k·p interpolation between the k-points): 17 s on 4 vCPUs (AMD EPYC).", "r²SCAN+rVV10 single point with independent-particle optics (7 atoms, 5×5×5 k-mesh, 1 k-point for the optics, 13 empty bands): 13 s on 4 vCPUs (AMD EPYC).", "Together these used 6.8 vCPU-minutes."]}}